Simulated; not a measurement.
{"step": "MoO(NH2)(OH)* → MoO(NH2)* + OH*", "face": "β-Mo₂N(001)", "about": "Part of a network of reactions for the thermal atomic layer deposition of Mo2N on itself. The slab was cut from the crystal at rev-vdW-DF2's lattice (a = 4.244, c = 7.987 Å), and is 10.3 Å thick, with its lowest 67% of atoms held and Mo and N outermost. In rev-vdW-DF2 it had the lowest surface energy of 12 endings with the film's own formula, of 8 low-index faces that aren't polar, each in its smallest cell. In rev-vdW-DF2's tests of this slab with Cl, CO and an adatom, a finer k-mesh than the energies' moved an energy of adsorption by up to 0.03 eV (1.3%), a wider cell (where the site was the same) by 0.01 eV (0.4%), and more held layers by 0.01 eV (0.6%), where the percentages are of those energies' mean size. In rev-vdW-DF2 3.5% of the bulk crystal's phonon modes are imaginary, down to 125i cm⁻¹, so it may distort, though this slab didn't. By that functional's static energies this ending would take up more N wherever the film is stable, so a lone fragment here binds to a face that would probably be partly covered. Vibrations are taken on a rigid slab, so by the reduced mass the stretch of a bond to one of its N, other than H's, can be a quarter or more too low. The film is taken to be this form of the crystal, though it may grow in another, or be amorphous.", "method": "Plane-wave PAW DFT in our DFT code. rev-vdW-DF2 made the structures and vibrations, from starts that learned potentials proposed, and r²SCAN+rVV10, optB88-vdW and RPBE are single points on those structures. optB88-vdW is close kin to rev-vdW-DF2, so their agreement shows little, and RPBE has no dispersion, so it binds large fragments too weakly. A star marks what is adsorbed. Each fragment is alone in its cell on a clean face, where a film that grows is crowded and rough. Energies are electronic, with no zero-point energy unless they say so. The slab is Mo72N36, with its lowest 72 atoms held, in a cell of 1.08 nm² by 27.5 Å, with a dipole correction. Its k-mesh is 2×2 shifted for structures and 3×3 shifted for energies, which are extrapolated from a Gaussian smearing of 0.2 eV. Each energy had a search for lower electronic states. rev-vdW-DF2's also tested for a magnet, and the other methods have spin only where it found one. Wavenumbers are with the slab held still, so by the reduced mass the stretch of a bond to one of its atoms is too low, by up to about half where that atom is much the lighter. Reactants and products are each at their lowest found, and apart, from runs that aren't among those timed here. Atoms count as bonded within 1.22 times the sum of their covalent radii plus 0.1 Å, and hollows of different stacking aren't told apart.", "search": "The learned potential PET-MAD began 18 scans and 40 guesses with the bonds half made, and refined the lowest, which it also tried at 24 other places. Another learned potential climbed from 32 copies of the lowest tops. DFT tried 3 of the lowest paths, and a lower one may exist. Moves between sites and conformers are taken to be faster than the step. One calculator jumped between all these structures, which is the likely cause of any warning on its trajectory's energy.", "known_errors": ["Against 15 barriers of small molecules on Ru, Rh, Ir and NiAl, derived from measurements (three are those of functionals that match molecular beams, one of them RPBE), the mean absolute error was 0.41 eV (46% of the mean size) in rev-vdW-DF2, 0.50 (55%) in r²SCAN+rVV10, 0.35 (39%) in optB88-vdW and 0.16 (18%) in RPBE. On average rev-vdW-DF2 put the 7 from the gas 0.56 eV (77%) too low, the 5 splittings on the surface 0.29 eV (31%) too low and the 3 recombinations 0.28 eV (22%) too high. In rev-vdW-DF2, 29 differences between them of over 0.2 eV (0.87 on average) were 58% off, and 86% had the right sign. So rev-vdW-DF2 missed our pass mark (0.2 eV and 25%, with differences under 50% off and 85% right in sign). RPBE met it. Trends between faces are barely tested. No measured case had a halogen, a precursor or a large ligand, or was on Mo or a silicide.", "In all 26 whole reactions that were checked against tabulated enthalpies (of metal halides, carbonyls and RuO₄), all four methods put the way from the gaseous precursor to the film too far uphill, by a mean 1.6 to 1.9 eV a molecule (47% to 57% of the mean size). Their spread doesn't show this error, and how it's shared among the steps is unknown.", "A random 162 steps were searched again on PET-MAD alone, about three times as hard and from another seed. In rev-vdW-DF2 its top was over 0.1 eV lower (about 14% of a typical barrier) in 24, and that much higher in 11. Only 10 of the lower ones were converged saddles that lead to the products, and those were at most 0.5 eV lower.", "As a test of the program alone, VASP made r²SCAN+rVV10 single points on the same structures for 1099 steps of smaller fragments without spin. Its barriers differed from our DFT code's by a mean 0.004 eV (0.6% of their mean size), and by at most 0.03."], "outcome": "The top is a saddle that was converged on DFT's forces, with a negative curvature along its mode. DFT relaxations from its two sides gave the structures before and after it. Those could stop at 0.05 eV/Å, so either may be a shelf and no true minimum.", "top_above_the_reactants_eV": {"rev-vdW-DF2": 0.42, "r²SCAN+rVV10": 0.46, "optB88-vdW": 0.39, "RPBE": 0.38, "range": "0.08 eV, 19% of their mean size (0.07 eV without RPBE)"}, "reaction_energy_eV": {"rev-vdW-DF2": 0.05, "r²SCAN+rVV10": 0.11, "optB88-vdW": 0.05, "RPBE": 0.07, "range": "0.06 eV, of values near zero (0.06 eV without RPBE)", "signs": "agree"}, "rates": {"about": "By transition-state theory, at kT/h over the highest in free energy of the top and the two sides, with no tunnelling, diffusion or count of equivalent paths. Where two fragments meet, a constant is per site, and is to be multiplied by both coverages. The adsorbate's atoms vibrate harmonically on a rigid slab, with imaginary modes and those under 50 cm⁻¹ raised to that, which understates the entropy of what is loosely bound.", "°C": [200, 300, 400], "forward": {"rev-vdW-DF2_zero_point_change_to_the_top_eV": -0.04, "rev-vdW-DF2_prefactor_over_the_top_at_300_°C_per_s": "1.3e+13", "log10_rate_constant_per_s": {"rev-vdW-DF2": [9.0, 9.8, 10.3], "r²SCAN+rVV10": [8.7, 9.5, 10.1], "optB88-vdW": [9.3, 10.1, 10.6], "RPBE": [9.5, 10.2, 10.7], "range": [0.8, 0.7, 0.6], "range_without_RPBE": [0.6, 0.6, 0.5]}}, "backward": {"rev-vdW-DF2_zero_point_change_to_the_top_eV": -0.02, "rev-vdW-DF2_prefactor_over_the_top_at_300_°C_per_s": "7.3e+12", "log10_rate_constant_per_s": {"rev-vdW-DF2": [9.1, 9.8, 10.3], "r²SCAN+rVV10": [9.4, 10.0, 10.5], "optB88-vdW": [9.4, 10.0, 10.5], "RPBE": [9.8, 10.4, 10.8], "range": [0.7, 0.6, 0.5], "range_without_RPBE": [0.3, 0.2, 0.2]}}}, "in_rev-vdW-DF2": {"apart": {"MoO(NH2)(OH)*": "Mo to 4 Mo; N to 1 Mo; O to 1 Mo (×2)", "MoO(NH2)*": "Mo to 4 Mo; N to 1 Mo; O to 1 Mo", "OH*": "O to 2 Mo"}, "along_the_path": {"before": {"eV_against_the_top_on_the_structures_mesh": -0.39, "parting_Mo1–O5_Å": 2.14, "bonded": "Mo to 4 Mo; N to 1 Mo; O to 1 Mo (×2)"}, "top": {"eV_against_the_top_on_the_structures_mesh": 0.0, "parting_Mo1–O5_Å": 3.06, "bonded": "Mo to 4 Mo; N to 1 Mo; O to 1 Mo (×2)"}, "after": {"eV_against_the_top_on_the_structures_mesh": -0.17, "parting_Mo1–O5_Å": 3.59, "bonded": "Mo to 4 Mo; N to 1 Mo; O to 2 Mo; O to 1 Mo"}}, "at_the_top": {"bonds_to_the_slab_Å": {"Mo1–Mo(s)": [2.52, 2.72, 2.74, 2.81], "N2–Mo(s)": [2.18], "O5–Mo(s)": [2.06], "O7–Mo(s)": [2.03]}, "own_bonds_Å": {"Mo1–N2": 2.11, "N2–H3": 1.02, "N2–H4": 1.03, "O5–H6": 0.97, "Mo1–O7": 1.83}, "bader_charge_e": -1.14, "bader_charges_e": {"Mo1": 0.92, "N2": -1.21, "H3": 0.36, "H4": 0.37, "O5": -1.13, "H6": 0.52, "O7": -0.97}, "work_function_eV": {"clean": 4.15, "with_it": 3.99}, "d_band_centre_of_the_bonded_atoms_when_clean_eV": -0.3, "largest_move_of_a_slab_atom_Å": 0.19, "wavenumbers_cm-1": "111i 106 139 169 175 198 254 356 388 401 443 527 535 675 707 711 733 1469 3335 3420 3624", "structure_Å": "Mo1 0.00 0.00 1.49; N2 1.35 1.57 1.89; H3 2.26 1.39 2.33; H4 0.96 2.43 2.29; O5 -1.76 2.50 1.64; H6 -2.62 2.34 2.07; O7 -1.34 -1.22 1.75; Mo(s) 1.46 1.61 -0.29; Mo(s) -1.55 -1.39 -0.26; Mo(s) 1.38 -1.30 -0.17; Mo(s) -1.50 1.57 -0.18"}}, "run_times": ["a search for a fragment's poses with the learned potential PET-MAD (115 atoms): 1,045 s on 16 vCPUs (AMD EPYC).", "a search for a step's saddles with the learned potential PET-MAD (115 atoms): 1,178 s on 16 vCPUs (AMD EPYC).", "rev-vdW-DF2 search for a saddle and its ends in our DFT code, with the learned potential PET-MAD choosing the steps (115 atoms): 1,424 s on 16 vCPUs (Intel Xeon).", "rev-vdW-DF2 relaxation of a slab in our DFT code (108 atoms): 56 s on 16 vCPUs (AMD EPYC).", "rev-vdW-DF2 single point on a slab in our DFT code, with a search for lower electronic states, 3 runs (108 to 115 atoms): 31 to 1,487 s each on 16 vCPUs (AMD EPYC, Intel Xeon).", "r²SCAN+rVV10 single point on a slab in our DFT code, with a search for lower electronic states, 2 runs (108 to 115 atoms): 227 to 661 s each on 16 vCPUs (AMD EPYC, Intel Xeon).", "optB88-vdW single point on a slab in our DFT code, with a search for lower electronic states, 2 runs (108 to 115 atoms): 95 to 101 s each on 16 vCPUs (Intel Xeon).", "RPBE single point on a slab in our DFT code, with a search for lower electronic states, 2 runs (108 to 115 atoms): 122 to 176 s each on 16 vCPUs (Intel Xeon).", "searches for saddles and their ends with a learned potential, and not DFT (115 atoms): 37 s on one shared H100.", "rev-vdW-DF2 force constants of an adsorbate by finite differences in our DFT code, 2 runs (115 atoms): 480 to 521 s each on 16 vCPUs (AMD EPYC)."]}